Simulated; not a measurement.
{"formula": "MgAg4", "space_group": "I4/m", "property": "Bader charges", "method": {"name": "r²SCAN, with Bader's analysis of the density", "program": "our DFT code", "known_error": "In our tests on over 100 crystals, our DFT code's and VASP's mean charges of an element differed by 0.01 e in the median, and by about 0.3 e at most, in perchlorates, where our DFT code's match a calculation with all the electrons."}, "notes": ["A Bader charge is not an oxidation state: in a salt it's usually smaller, and in an alloy it also counts how the atoms share the space.", "Our own script averages the atoms' charges, and gives any maximum of the density on a bond between two like atoms of a non-metal or metalloid to those atoms.", "Electrons between the atoms, as in an electride, count as an atom's unless the density has a maximum there."], "structure": {"cell": {"a": 6.499, "c": 4.123}, "sites": [["Mg", "2a", 0, 0, 0], ["Ag", "8h", 0.2002, 0.4001, 0]], "relaxed_in": "r²SCAN", "starting_structure": "a calculated one from the Alexandria database"}, "values": {"mean_charges_e": {"Mg": 1.57, "Ag": -0.39}, "mean_basin_volumes_Å3": {"Mg": 6.2, "Ag": 20.2}}, "ground_state": {"method": "r²SCAN", "program": "our DFT code", "energy_above_hull_meV_per_atom": 2, "magnetic_order": "none"}, "run_times": {"this_property": ["Our DFT code, r²SCAN single point with Bader charges (5 atoms, 1,215 k-points): 18 s on 4 vCPUs (AMD EPYC)."]}}